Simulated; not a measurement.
{"step": "CH2C(C)CH2* → CH2CC* + CH2*", "face": "Ru(10-11)", "about": "Part of a network of reactions for the thermal atomic layer deposition of Ru on itself. The slab was cut from the crystal at rev-vdW-DF2's lattice (a = 2.711, c = 4.276 Å), and is 6.5 Å thick, with its lowest 50% of atoms held. In rev-vdW-DF2 its surface energy is 10% above that of the lowest face that was tried, (0001). In rev-vdW-DF2's tests of this slab with Cl, CO and an adatom, a finer k-mesh than the energies' moved an energy of adsorption by up to 0.02 eV (1.0%), a wider cell (where the site was the same) by 0.008 eV (0.4%), and more held layers by 0.09 eV (4.8%), where the percentages are of those energies' mean size.", "method": "Plane-wave PAW DFT in our DFT code. rev-vdW-DF2 made the structures and vibrations, from starts that learned potentials proposed, and r²SCAN+rVV10, optB88-vdW and RPBE are single points on those structures. optB88-vdW is close kin to rev-vdW-DF2, so their agreement shows little, and RPBE has no dispersion, so it binds large fragments too weakly. A star marks what is adsorbed. Each fragment is alone in its cell on a clean face, where a film that grows is crowded and rough. Energies are electronic, with no zero-point energy unless they say so. The slab is Ru56, with its lowest 28 atoms held, in a cell of 0.93 nm² by 22.5 Å, with a dipole correction. Its k-mesh is 2×2 shifted for structures and 3×3 for energies, which are extrapolated from a Gaussian smearing of 0.2 eV. Each energy had a search for lower electronic states. rev-vdW-DF2's also tested for a magnet, and the other methods have spin only where it found one. Wavenumbers are with the slab held still, so by the reduced mass the stretch of a bond to one of its atoms is too low, by up to about half where that atom is much the lighter. Reactants and products are each at their lowest found, and apart, from runs that aren't among those timed here. Atoms count as bonded within 1.22 times the sum of their covalent radii plus 0.1 Å, and hollows of different stacking aren't told apart.", "search": "The learned potential PET-MAD began 18 scans and 40 guesses with the bonds half made, and refined the lowest, which it also tried at 24 other places. Another learned potential climbed from 32 copies of the lowest tops. DFT tried 3 of the lowest paths, and a lower one may exist. Moves between sites and conformers are taken to be faster than the step. One calculator jumped between all these structures, which is the likely cause of any warning on its trajectory's energy.", "known_errors": ["Against 15 barriers of small molecules on Ru, Rh, Ir and NiAl, derived from measurements (three are those of functionals that match molecular beams, one of them RPBE), the mean absolute error was 0.41 eV (46% of the mean size) in rev-vdW-DF2, 0.50 (55%) in r²SCAN+rVV10, 0.35 (39%) in optB88-vdW and 0.16 (18%) in RPBE. On average rev-vdW-DF2 put the 7 from the gas 0.56 eV (77%) too low, the 5 splittings on the surface 0.29 eV (31%) too low and the 3 recombinations 0.28 eV (22%) too high. In rev-vdW-DF2, 29 differences between them of over 0.2 eV (0.87 on average) were 58% off, and 86% had the right sign. So rev-vdW-DF2 missed our pass mark (0.2 eV and 25%, with differences under 50% off and 85% right in sign). RPBE met it. Trends between faces are barely tested. No measured case had a halogen, a precursor or a large ligand, or was on Mo or a silicide.", "A random 162 steps were searched again on PET-MAD alone, about three times as hard and from another seed. In rev-vdW-DF2 its top was over 0.1 eV lower (about 14% of a typical barrier) in 24, and that much higher in 11. Only 10 of the lower ones were converged saddles that lead to the products, and those were at most 0.5 eV lower.", "As a test of the program alone, VASP made r²SCAN+rVV10 single points on the same structures for 1099 steps of smaller fragments without spin. Its barriers differed from our DFT code's by a mean 0.004 eV (0.6% of their mean size), and by at most 0.03."], "outcome": "The top is a saddle that was converged on DFT's forces, with a negative curvature along its mode. DFT relaxations from its two sides gave the structures before and after it. Those could stop at 0.05 eV/Å, so either may be a shelf and no true minimum.", "top_above_the_reactants_eV": {"rev-vdW-DF2": 0.74, "r²SCAN+rVV10": 0.76, "optB88-vdW": 0.82, "RPBE": 0.83, "range": "0.09 eV, 11% of their mean size (0.08 eV without RPBE)"}, "reaction_energy_eV": {"rev-vdW-DF2": -0.06, "r²SCAN+rVV10": -0.15, "optB88-vdW": 0.02, "RPBE": -0.01, "range": "0.17 eV, of values near zero (0.17 eV without RPBE)", "signs": "too near zero to tell"}, "rates": {"about": "By transition-state theory, at kT/h over the highest in free energy of the top and the two sides, with no tunnelling, diffusion or count of equivalent paths. Where two fragments meet, a constant is per site, and is to be multiplied by both coverages. The adsorbate's atoms vibrate harmonically on a rigid slab, with imaginary modes and those under 50 cm⁻¹ raised to that, which understates the entropy of what is loosely bound.", "°C": [200, 300, 400], "forward": {"rev-vdW-DF2_zero_point_change_to_the_top_eV": -0.12, "rev-vdW-DF2_prefactor_over_the_top_at_300_°C_per_s": "8.9e+12", "log10_rate_constant_per_s": {"rev-vdW-DF2": [6.2, 7.5, 8.4], "r²SCAN+rVV10": [6.1, 7.4, 8.3], "optB88-vdW": [5.4, 6.8, 7.8], "RPBE": [5.3, 6.7, 7.7], "range": [0.9, 0.8, 0.7], "range_without_RPBE": [0.8, 0.7, 0.6]}}, "backward": {"rev-vdW-DF2_zero_point_change_to_the_top_eV": 0.02, "rev-vdW-DF2_prefactor_over_the_top_at_300_°C_per_s": "8.1e+12", "log10_rate_constant_per_s": {"rev-vdW-DF2": [4.1, 5.7, 6.8], "r²SCAN+rVV10": [3.1, 4.8, 6.1], "optB88-vdW": [4.2, 5.7, 6.8], "RPBE": [3.7, 5.4, 6.5], "range": [1.1, 0.9, 0.7], "range_without_RPBE": [1.1, 0.9, 0.7]}}}, "in_rev-vdW-DF2": {"apart": {"CH2C(C)CH2*": "C to 4 Ru; C to 2 Ru; C to 1 Ru (×2)", "CH2*": "C to 3 Ru; H to 1 Ru", "CH2CC*": "C to 4 Ru; C to 2 Ru; C to 1 Ru"}, "along_the_path": {"before": {"eV_against_the_top_on_the_structures_mesh": -0.76, "parting_C2–C6_Å": 1.47, "bonded": "C to 4 Ru; C to 2 Ru; C to 1 Ru (×2)"}, "top": {"eV_against_the_top_on_the_structures_mesh": 0.0, "parting_C2–C6_Å": 1.99, "bonded": "C to 4 Ru; C to 2 Ru; C to 1 Ru; C to 3 Ru"}, "after": {"eV_against_the_top_on_the_structures_mesh": -0.59, "parting_C2–C6_Å": 2.76, "bonded": "C to 4 Ru; C to 2 Ru; C to 1 Ru; C to 3 Ru; H to 1 Ru"}}, "at_the_top": {"bonds_to_the_slab_Å": {"C1–Ru(s)": [2.04, 2.04, 2.3, 2.38], "C2–Ru(s)": [2.13, 2.24], "C3–Ru(s)": [2.23], "C6–Ru(s)": [2.07, 2.34, 2.37]}, "own_bonds_Å": {"C1–C2": 1.4, "C2–C3": 1.43, "C3–H4": 1.09, "C3–H5": 1.09, "C6–H7": 1.1, "C6–H8": 1.12}, "bader_charge_e": -0.99, "bader_charges_e": {"C1": -0.49, "C2": -0.2, "C3": -0.12, "H4": 0.04, "H5": 0.06, "C6": -0.41, "H7": 0.07, "H8": 0.05}, "work_function_eV": {"clean": 5.2, "with_it": 4.62}, "d_band_centre_of_the_bonded_atoms_when_clean_eV": -1.38, "largest_move_of_a_slab_atom_Å": 0.16, "wavenumbers_cm-1": "434i 164 190 255 284 349 408 433 478 504 520 652 769 820 872 995 1039 1272 1351 1402 2757 2953 3002 3081", "structure_Å": "C1 0.00 0.00 0.92; C2 0.28 1.22 1.56; C3 -0.65 2.10 2.19; H4 -0.31 3.11 2.44; H5 -1.38 1.67 2.88; C6 2.23 1.60 1.52; H7 2.32 2.43 2.24; H8 2.52 0.64 2.03; Ru(s) 1.26 1.61 -0.30; Ru(s) 1.21 -1.15 -0.24; Ru(s) -1.41 1.65 0.15; Ru(s) -1.43 -1.18 0.08; Ru(s) 3.44 2.95 0.04; Ru(s) 3.48 0.23 0.05"}}, "run_times": ["a search for a fragment's poses with the learned potential PET-MAD (64 atoms): 290 s on 16 vCPUs (Intel Xeon).", "a search for a step's saddles with the learned potential PET-MAD (64 atoms): 513 s on 16 vCPUs (AMD EPYC).", "rev-vdW-DF2 search for a saddle and its ends in our DFT code, with the learned potential PET-MAD choosing the steps (64 atoms): 755 s on 16 vCPUs (AMD EPYC).", "rev-vdW-DF2 relaxation of a slab in our DFT code (56 atoms): 27 s on 16 vCPUs (AMD EPYC).", "rev-vdW-DF2 single point on a slab in our DFT code, with a search for lower electronic states, 3 runs (56 to 64 atoms): 19 to 390 s each on 16 vCPUs (AMD EPYC, Intel Xeon).", "r²SCAN+rVV10 single point on a slab in our DFT code, with a search for lower electronic states, 2 runs (56 to 64 atoms): 118 to 134 s each on 16 vCPUs (AMD EPYC).", "optB88-vdW single point on a slab in our DFT code, with a search for lower electronic states, 2 runs (56 to 64 atoms): 45 to 124 s each on 16 vCPUs (AMD EPYC, Intel Xeon).", "RPBE single point on a slab in our DFT code, with a search for lower electronic states, 2 runs (56 to 64 atoms): 32 to 65 s each on 16 vCPUs (AMD EPYC, Intel Xeon).", "searches for saddles and their ends with a learned potential, and not DFT (64 atoms): 23 s on one shared H100.", "rev-vdW-DF2 force constants of an adsorbate by finite differences in our DFT code, 2 runs (64 atoms): 477 to 860 s each on 16 vCPUs (Intel Xeon)."]}